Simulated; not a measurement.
{"step": "Rh(CO)2* → Rh(CO)* + CO*", "face": "MnP-type RhSi(011)", "about": "Part of a network of reactions for the thermal atomic layer deposition of RhSi on itself. The slab was cut from the crystal at rev-vdW-DF2's lattice (a = 5.570, b = 3.107, c = 6.393 Å), and is 7.0 Å thick, with its lowest 50% of atoms held and Si outermost. In rev-vdW-DF2 it had the lowest surface energy of 38 endings of 9 low-index faces that aren't polar, each in its smallest cell, at chemical potentials midway between those of the film's equilibria with its two neighbouring solids. In rev-vdW-DF2's tests of this slab with Cl, CO and an adatom, a finer k-mesh than the energies' moved an energy of adsorption by up to 0.02 eV (1.2%), and more held layers by 0.05 eV (3.8%), where the percentages are of those energies' mean size. The film is taken to be this form of the crystal, though it may grow in another, or be amorphous.", "method": "Plane-wave PAW DFT in our DFT code. rev-vdW-DF2 made the structures and vibrations, from starts that learned potentials proposed, and r²SCAN+rVV10, optB88-vdW and RPBE are single points on those structures. optB88-vdW is close kin to rev-vdW-DF2, so their agreement shows little, and RPBE has no dispersion, so it binds large fragments too weakly. A star marks what is adsorbed. Each fragment is alone in its cell on a clean face, where a film that grows is crowded and rough. Energies are electronic, with no zero-point energy unless they say so. The slab is Rh48Si48, with its lowest 48 atoms held, in a cell of 1.58 nm² by 25 Å, with a dipole correction. Its k-mesh is 2×2 shifted for structures and 2×2 shifted for energies, which are extrapolated from a Gaussian smearing of 0.2 eV. Each energy had a search for lower electronic states. rev-vdW-DF2's also tested for a magnet, and the other methods have spin only where it found one. Wavenumbers are with the slab held still, so by the reduced mass the stretch of a bond to one of its atoms is too low, by up to about half where that atom is much the lighter. Reactants and products are each at their lowest found, and apart, from runs that aren't among those timed here. Atoms count as bonded within 1.22 times the sum of their covalent radii plus 0.1 Å, and hollows of different stacking aren't told apart.", "search": "The learned potential PET-MAD began 18 scans and 40 guesses with the bonds half made, and refined the lowest, which it also tried at 24 other places. Another learned potential climbed from 32 copies of the lowest tops. DFT tried 3 of the lowest paths, and a lower one may exist. Moves between sites and conformers are taken to be faster than the step. One calculator jumped between all these structures, which is the likely cause of any warning on its trajectory's energy.", "known_errors": ["Against 15 barriers of small molecules on Ru, Rh, Ir and NiAl, derived from measurements (three are those of functionals that match molecular beams, one of them RPBE), the mean absolute error was 0.41 eV (46% of the mean size) in rev-vdW-DF2, 0.50 (55%) in r²SCAN+rVV10, 0.35 (39%) in optB88-vdW and 0.16 (18%) in RPBE. On average rev-vdW-DF2 put the 7 from the gas 0.56 eV (77%) too low, the 5 splittings on the surface 0.29 eV (31%) too low and the 3 recombinations 0.28 eV (22%) too high. In rev-vdW-DF2, 29 differences between them of over 0.2 eV (0.87 on average) were 58% off, and 86% had the right sign. So rev-vdW-DF2 missed our pass mark (0.2 eV and 25%, with differences under 50% off and 85% right in sign). RPBE met it. Trends between faces are barely tested. No measured case had a halogen, a precursor or a large ligand, or was on Mo or a silicide.", "In all 26 whole reactions that were checked against tabulated enthalpies (of metal halides, carbonyls and RuO₄), all four methods put the way from the gaseous precursor to the film too far uphill, by a mean 1.6 to 1.9 eV a molecule (47% to 57% of the mean size). Their spread doesn't show this error, and how it's shared among the steps is unknown.", "A random 162 steps were searched again on PET-MAD alone, about three times as hard and from another seed. In rev-vdW-DF2 its top was over 0.1 eV lower (about 14% of a typical barrier) in 24, and that much higher in 11. Only 10 of the lower ones were converged saddles that lead to the products, and those were at most 0.5 eV lower.", "As a test of the program alone, VASP made r²SCAN+rVV10 single points on the same structures for 1099 steps of smaller fragments without spin. Its barriers differed from our DFT code's by a mean 0.004 eV (0.6% of their mean size), and by at most 0.03."], "outcome": "The top is a saddle that was converged on DFT's forces, with a negative curvature along its mode. DFT relaxations from its two sides gave the structures before and after it. Those could stop at 0.05 eV/Å, so either may be a shelf and no true minimum.", "top_above_the_reactants_eV": {"rev-vdW-DF2": 0.96, "r²SCAN+rVV10": 1.05, "optB88-vdW": 0.87, "RPBE": 0.72, "range": "0.33 eV, 37% of their mean size (0.18 eV without RPBE)"}, "reaction_energy_eV": {"rev-vdW-DF2": 0.56, "r²SCAN+rVV10": 0.66, "optB88-vdW": 0.55, "RPBE": 0.63, "range": "0.11 eV, 18% of their mean size (0.11 eV without RPBE)", "signs": "agree"}, "rates": {"about": "By transition-state theory, at kT/h over the highest in free energy of the top and the two sides, with no tunnelling, diffusion or count of equivalent paths. Where two fragments meet, a constant is per site, and is to be multiplied by both coverages. The adsorbate's atoms vibrate harmonically on a rigid slab, with imaginary modes and those under 50 cm⁻¹ raised to that, which understates the entropy of what is loosely bound.", "°C": [200, 300, 400], "forward": {"rev-vdW-DF2_zero_point_change_to_the_top_eV": -0.02, "rev-vdW-DF2_prefactor_over_the_top_at_300_°C_per_s": "3.5e+12", "log10_rate_constant_per_s": {"rev-vdW-DF2": [2.6, 4.4, 5.6], "r²SCAN+rVV10": [1.6, 3.5, 4.9], "optB88-vdW": [3.5, 5.1, 6.2], "RPBE": [5.1, 6.4, 7.3], "range": [3.5, 2.9, 2.4], "range_without_RPBE": [1.9, 1.6, 1.3]}}, "backward": {"rev-vdW-DF2_zero_point_change_to_the_top_eV": -0.01, "rev-vdW-DF2_prefactor_over_the_top_at_300_°C_per_s": "8.7e+12", "log10_rate_constant_per_s": {"rev-vdW-DF2": [8.8, 9.6, 10.1], "r²SCAN+rVV10": [8.9, 9.6, 10.1], "optB88-vdW": [9.6, 10.2, 10.6], "RPBE": [12.0, 12.2, 12.4], "range": [3.2, 2.6, 2.3], "range_without_RPBE": [0.8, 0.6, 0.5]}}}, "in_rev-vdW-DF2": {"apart": {"Rh(CO)2*": "Rh to 4 Rh and 2 Si", "Rh(CO)*": "Rh to 4 Rh and 2 Si", "CO*": "C to 2 Rh"}, "along_the_path": {"before": {"eV_against_the_top_on_the_structures_mesh": -0.07, "parting_Rh1–C2_Å": 2.07, "bonded": "Rh to 2 Rh and 2 Si; C to 1 Rh"}, "top": {"eV_against_the_top_on_the_structures_mesh": 0.0, "parting_Rh1–C2_Å": 2.52, "bonded": "Rh to 1 Rh and 2 Si; C to 1 Rh"}, "after": {"eV_against_the_top_on_the_structures_mesh": -0.09, "parting_Rh1–C2_Å": 3.32, "bonded": "Rh to 2 Rh and 2 Si; C to 1 Rh"}}, "at_the_top": {"bonds_to_the_slab_Å": {"Rh1–Si(s)": [2.26, 2.51], "Rh1–Rh(s)": [2.61], "C2–Rh(s)": [1.97]}, "own_bonds_Å": {"Rh1–C2": 2.52, "C2–O3": 1.16, "Rh1–C4": 1.88, "C4–O5": 1.15}, "bader_charge_e": -0.6, "bader_charges_e": {"Rh1": -0.21, "C2": 0.89, "O3": -1.1, "C4": 0.94, "O5": -1.11}, "work_function_eV": {"clean": 4.84, "with_it": 5.24}, "d_band_centre_of_the_bonded_atoms_when_clean_eV": -2.06, "largest_move_of_a_slab_atom_Å": 0.38, "wavenumbers_cm-1": "91i 45 49 61 96 127 180 242 344 374 412 432 465 1914 1995", "structure_Å": "Rh1 0.00 0.00 1.51; C2 2.26 1.12 1.62; O3 2.86 0.96 2.60; C4 -0.59 0.38 3.26; O5 -1.03 0.66 4.29; Rh(s) 0.32 -0.55 -1.03; Si(s) -1.47 -1.61 0.27; Si(s) -0.46 1.77 0.18; Rh(s) 1.94 1.86 -0.18"}}, "run_times": ["a search for a fragment's poses with the learned potential PET-MAD (101 atoms): 660 s on 16 vCPUs (AMD EPYC).", "a search for a step's saddles with the learned potential PET-MAD (101 atoms): 2,033 s on 16 vCPUs (AMD EPYC).", "rev-vdW-DF2 search for a saddle and its ends in our DFT code, with the learned potential PET-MAD choosing the steps (101 atoms): 1,961 s on 16 vCPUs (AMD EPYC).", "rev-vdW-DF2 relaxation of a slab in our DFT code (96 atoms): 34 s on 16 vCPUs (AMD EPYC).", "rev-vdW-DF2 single point on a slab in our DFT code, with a search for lower electronic states, 3 runs (96 to 101 atoms): 30 to 285 s each on 16 vCPUs (AMD EPYC).", "r²SCAN+rVV10 single point on a slab in our DFT code, with a search for lower electronic states, 2 runs (96 to 101 atoms): 138 to 147 s each on 16 vCPUs (AMD EPYC).", "optB88-vdW single point on a slab in our DFT code, with a search for lower electronic states, 2 runs (96 to 101 atoms): 26 to 50 s each on 16 vCPUs (AMD EPYC, Intel Xeon).", "RPBE single point on a slab in our DFT code, with a search for lower electronic states, 2 runs (96 to 101 atoms): 19 to 32 s each on 16 vCPUs (AMD EPYC).", "searches for saddles and their ends with a learned potential, and not DFT (101 atoms): 38 s on one shared H100.", "rev-vdW-DF2 force constants of an adsorbate by finite differences in our DFT code (101 atoms): 741 s on 16 vCPUs (AMD EPYC)."]}